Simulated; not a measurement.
{"formula": "PdSiSe3", "space_group": "C2/m", "property": "surface energy and band edges", "of": {"face": "(2 0 -1)", "termination": "Se, with Pd at 0.75 Å beneath it as cut"}, "method": {"name": "r²SCAN+rVV10 on a slab, with HSE06 for the band edges that are marked so", "program": "dft", "known_error": "In our tests on ten faces, ionisation energies were on average 0.4 eV off in HSE06 and 0.8 in r²SCAN, and up to 1.1 and 1.7 too low (MgO), and seven faces' affinities 0.3 and 0.4 eV off on average, and up to 0.9 and 1.2; the surface energy is untested."}, "notes": ["Layers, chains or molecules can stay where the learned potential left them, with forces under the limit, so the outer atoms' moves are unsure.", "The cut breaks no bond between nearest neighbours.", "The slab is bare and stoichiometric. A learned potential (PET-OMat) chose its cut and starting positions, from which r²SCAN+rVV10 relaxed it, with its middle held. A reconstruction may have been missed.", "The remaining notes are on the crystal's structure and ground state.", "The gap in r²SCAN+rVV10 is typically 20 to 30% too narrow, by our tests."], "values": {"surface_energy_J_per_m2": 0.17, "ionisation_energy_eV": 5.75, "electron_affinity_eV": 4.62, "ionisation_energy_hse06_eV": 6.14, "electron_affinity_hse06_eV": 4.29, "gap_at_face_eV": 1.13, "tensile_surface_stress_averaged_over_directions_N_per_m": 0.1, "outer_atoms_move_out_from_slab_middle_A": {"Se": 0.01}}, "structure": {"cell": {"a": 14.609, "b": 3.579, "c": 9.484, "beta": 105.62}, "sites": [["Pd", "4i", 0.1099, 0, 0.4716], ["Si", "4i", 0.4145, 0, 0.1965], ["Se", "4i", 0.1286, 0, 0.9604], ["Se", "4i", 0.3211, 0, 0.3549], ["Se", "4i", 0.4241, 0, 0.7116]], "relaxed_in": "r²SCAN+rVV10", "starting_structure": "a calculated one, made by putting other elements into a structure from the Materials Project or the Crystallography Open Database and relaxing it with the learned potential PET-OMat", "slab": {"atoms": 30, "thickness_A": 19.4, "surface_cell": {"a": 3.58, "b": 10.45, "gamma": 80.1}}}, "ground_state": {"method": "r²SCAN+rVV10", "program": "dft", "energy_above_hull_meV_per_atom": 0, "magnetic_order": "none"}, "run_times": {"this_property": ["The learned potential PET-OMat, first guess at the structure, which DFT may not use (10 atoms): 14 s on 4 vCPUs (AMD EPYC).", "The learned potential PET-OMat, screening and relaxations of candidate slabs, 3 runs (at most 128 atoms): from 34 s (1 face) to 5.3 min (15 faces) on 16 vCPUs (AMD EPYC), summing to 6.5 min.", "r²SCAN+rVV10 relaxation in a fixed cell, 3 runs (20 atoms, cell with vacuum): from 26 s (10 k-points, 5 steps) to 1.8 min (15 k-points, 7 steps) on 4 vCPUs (Intel Xeon), summing to 3.0 min.", "r²SCAN+rVV10 relaxation in a fixed cell, 3 runs (30 atoms, cell with vacuum): from 17 s (10 k-points, 2 steps) to 43 s (15 k-points, 6 steps) on 16 vCPUs (Intel Xeon), summing to 97 s.", "r²SCAN+rVV10 single point, 9 runs: from 6 s (10 atoms, 54 k-points) to 46 s (20 atoms, 12 k-points, cell with vacuum) on 4 vCPUs, summing to 3.4 min.", "r²SCAN+rVV10 single point, 3 runs (30 atoms, cell with vacuum): from 21 s (12 k-points) to 27 s (18 k-points) on 16 vCPUs (Intel Xeon), summing to 72 s.", "r²SCAN+rVV10 single point with band energies, 3 runs (30 atoms, cell with vacuum): from 50 s (18 k-points, bands at 23 k-points) to 76 s (18 k-points, bands at 38 k-points) on 16 vCPUs (Intel Xeon), summing to 3.0 min.", "r²SCAN+rVV10 single point with band energies, 2 runs (10 atoms, bands at 1 k-point): 10 s (36 k-points) and 13 s (60 k-points) on 4 vCPUs (Intel Xeon).", "HSE06 single point with band energies (10 atoms, 60 k-points, bands at 5 k-points): 33 s on 16 vCPUs (AMD EPYC).", "HSE06 single point, 3 runs (20 atoms, 8 k-points, cell with vacuum): 56 to 62 s each on 16 vCPUs (Intel Xeon), summing to 3.0 min.", "Together these used 4.7 vCPU-hours.", "These runs were for 3 cuts of its faces together."]}}